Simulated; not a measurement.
{"material": "amorphous Sn₆₃Zn₃₇ oxide", "nominal_atomic_percent": {"O": 61.98, "Sn": 23.95, "Zn": 14.07}, "how_its_cells_were_made": "The learned potential PET-MAD-S 1.6 cooled 6 melts of about 100 atoms (starting temperature 3300 to 3400 K) at 72 to 76 K/ps, with its pressure corrected to DFT's, to 45% of their starting temperature, and then to 300 K in a few ps. VASP, in r²SCAN+rVV10 without spin, then relaxed each glass's atoms and volume at 0 K. Springs kept the hot anions from pairing. So fast a quench leaves more disorder than a real glass has, and the composition may really crystallise or unmix.", "cell": "Number 3 of 6. One cell's values scatter about the glass's.", "atoms_in_the_cell": {"O": 62, "Sn": 24, "Zn": 14}, "structure": {"method": "A learned potential's quench, last relaxed in r²SCAN+rVV10 by our DFT code.", "cubic_cell_side_angstrom": 10.683, "positions_angstrom": {"O": [[3.71, 3.31, 4.6], [1.75, 9.82, 7.84], [0.54, 3.89, 7.46], [3.63, 8.3, 6.2], [8.36, 3.5, 1.62], [0.13, 2.29, 1.34], [9.19, 5.23, 5.57], [2.84, 2.88, 2.02], [6.12, 9.36, 6.4], [3.42, 8.45, 3.18], [8.38, 3.26, 7.49], [9.93, 0.6, 9.41], [4.46, 0.33, 4.3], [6.71, 1.2, 9.61], [7.78, 0.66, 6.79], [5.7, 1.99, 1.71], [7.01, 10.3, 3.65], [2.13, 0.52, 5.59], [3.76, 10.51, 1.6], [2.73, 5.5, 1.89], [3.9, 7.7, 0.64], [8.67, 8.02, 2.54], [0.99, 7.74, 1.65], [0.12, 4.75, 2.57], [1.39, 10.35, 0.3], [3.72, 4.72, 10.03], [6.23, 4.02, 10.5], [4.74, 10.03, 9.39], [7.08, 8.95, 8.99], [9.77, 10.61, 4.7], [1.58, 7.91, 9.6], [9.04, 5.83, 0.45], [1.47, 0.59, 2.71], [1.01, 4.96, 10.34], [9.17, 3.11, 9.94], [6.41, 3.47, 5.32], [7.17, 6.46, 7.9], [3.76, 1.96, 10.44], [6.37, 6.63, 0.08], [9.81, 9.26, 7.53], [1.04, 7.71, 6.42], [5.36, 4.91, 2.19], [1.0, 2.73, 4.27], [6.32, 6.2, 5.38], [3.01, 3.1, 7.32], [9.86, 6.25, 8.19], [8.82, 2.49, 4.07], [9.54, 8.52, 10.17], [5.78, 4.14, 7.76], [1.29, 5.65, 4.86], [3.77, 6.07, 4.21], [4.58, 7.32, 8.54], [10.54, 1.39, 6.72], [2.22, 5.84, 7.65], [8.86, 0.68, 1.99], [1.18, 8.96, 4.21], [1.34, 2.4, 9.52], [6.21, 9.69, 1.07], [8.46, 8.09, 5.48], [5.86, 7.81, 3.08], [7.72, 5.43, 3.14], [4.9, 1.05, 7.08]], "Sn": [[1.91, 1.58, 0.64], [10.23, 2.36, 8.42], [6.3, 10.63, 8.03], [2.18, 4.18, 8.83], [1.97, 4.35, 3.41], [0.56, 9.93, 6.06], [8.67, 7.77, 8.46], [2.62, 7.83, 7.94], [5.47, 8.29, 10.18], [10.37, 1.4, 3.29], [7.88, 9.96, 5.4], [0.25, 5.76, 6.65], [7.28, 5.17, 1.16], [4.46, 3.57, 0.88], [2.36, 7.44, 4.8], [4.76, 2.92, 6.43], [7.58, 7.16, 3.99], [0.36, 9.59, 9.34], [10.18, 4.19, 0.73], [5.2, 0.64, 0.25], [7.43, 4.89, 6.61], [5.13, 9.76, 2.98], [1.91, 9.39, 2.15], [4.27, 6.71, 2.33]], "Zn": [[5.4, 5.49, 9.19], [9.31, 4.43, 3.76], [1.92, 6.58, 0.34], [9.85, 7.46, 1.13], [2.96, 1.48, 3.87], [8.02, 9.66, 1.98], [9.14, 1.36, 0.27], [8.75, 2.12, 5.94], [7.2, 3.04, 9.12], [7.41, 2.08, 2.63], [5.29, 4.71, 4.25], [5.64, 7.5, 6.77], [1.56, 2.34, 6.19], [3.87, 10.35, 6.04]]}}, "density": {"method": "The volume that VASP's r²SCAN+rVV10 gave after the learned potential's quench.", "known_error": "It was 4% from the measured density (root mean square) in 45 oxide glasses and dense films.", "g_per_cm3": 6.48}, "thermal_conductivity": {"method": "Calculated by the harmonic theory of Allen and Feldman, in r²SCAN+rVV10 without spin, by our plane-wave PAW DFT code. That relaxed the cell's atoms again at its volume, to 0.003 eV/Å, and found its force constants by perturbation theory, at 500 eV and Γ. They were interpolated to 4×4×4 wavevectors, with the long-ranged forces of the Born charges. A mode's diffusivity sums its couplings to the others by the heat flux, and we gave that sum's delta function a Gaussian's standard deviation of 1.1 meV, which is four spacings of the lower half of the modes. The modes have Bose–Einstein statistics, and the structure is frozen at every temperature. Anharmonicity, the long free paths of sound waves, any electrons' heat and a film's interfaces are left out.", "known_error": "It usually reads low, and it failed its check on films. For about 55 bulk oxide glasses at room temperature, it gave a median 0.8 of the measured value, and 0.65 to 1.1 for eight in ten. About a quarter of those were measured as diffusivities, which we multiplied by our own heat capacities. For 19 oxide and nitride films the median was 0.8 too, but that range was 0.5 to 1.6, and it predicted the changes between one laboratory's films no better than assuming none. In–Zn and In–Ga–Zn oxides read 0.45 to 0.75, and no oxide of Hf or Zr could be checked. Other temperatures are nearly unchecked, and the cold values can be much lower still, as Si₃N₄'s was at 100 K.", "at_300_k_w_per_m_k": 0.846, "along_x_y_and_z_at_300_k_w_per_m_k": [0.805, 0.863, 0.868], "by_temperature_w_per_m_k": {"100 K": 0.45, "150 K": 0.606, "200 K": 0.716, "250 K": 0.792, "300 K": 0.846, "400 K": 0.91, "500 K": 0.945, "600 K": 0.966}}, "dielectric_response": {"method": "Perturbation theory in r²SCAN+rVV10 by our DFT code, on a shifted 2×2×2 mesh, with the ions' part from the harmonic modes at Γ. One soft mode can dominate that part in a cell.", "known_error": "These weren't themselves checked against measurements. In 356 oxide cells both constants were a median 2% above those of a method in VASP, whose static constant erred by about 25% against measured oxides. That one was 1.6 to 1.8 times too high for five of nine films with much La or Zr, and only 0.4 to 0.6 of the four highest measured constants, those of Nb₂O₅, SrTa₂O₆, LaLuO₃ and a bismuth borate.", "electronic_dielectric_constant": 4.32, "static_dielectric_constant": 15.3, "mean_born_charges_e": {"O": -2.09, "Sn": 4.08, "Zn": 2.24}}, "run_times": ["r²SCAN+rVV10 relaxation, perturbation theory with a field and Allen–Feldman sums in our DFT code (100 atoms): 670 s on 16 vCPUs (AMD EPYC)."]}